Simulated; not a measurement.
{"layers_of": "SiCl", "formula": "SiCl", "series": "Only the coverage changes.", "face": "δ-Ni₂Si(100)", "about": "Part of a network of reactions for the thermal atomic layer deposition of Ni2Si on itself. The slab was cut from the crystal at rev-vdW-DF2's lattice (a = 5.016, b = 3.715, c = 7.040 Å), and is 6.9 Å thick, with its lowest 44% of atoms held and Ni outermost. In rev-vdW-DF2 it had the lowest surface energy, by only 1 to 3%, of 57 endings of 9 low-index faces that aren't polar, each in its smallest cell, at chemical potentials midway between those of the film's equilibria with its two neighbouring solids. In rev-vdW-DF2's tests of this slab with Cl, CO and an adatom, a finer k-mesh than the energies' moved an energy of adsorption by up to 0.007 eV (0.5%), a wider cell (where the site was the same) by 0.009 eV (0.7%), and more held layers by 0.07 eV (5.0%), where the percentages are of those energies' mean size. The film is taken to be this form of the crystal, though it may grow in another, or be amorphous.", "method": "Plane-wave PAW DFT in our DFT code. rev-vdW-DF2 made the structures and vibrations, from starts that learned potentials proposed, and r²SCAN+rVV10, optB88-vdW and RPBE are single points on those structures. optB88-vdW is close kin to rev-vdW-DF2, so their agreement shows little. RPBE has no dispersion, so it binds large fragments too weakly, to the slab and to each other. A star marks what is adsorbed. Energies are electronic, with no zero-point energy unless they say so. PET-MAD ran with D3 dispersion. The slab is Ni48Si24, with its lowest 32 atoms held, in a cell of 1.05 nm² by 25 Å, with a dipole correction. Its k-mesh is 2×2 shifted for structures and 3×3 for energies, which are extrapolated from a Gaussian smearing of 0.2 eV. Each energy had a search for lower electronic states. rev-vdW-DF2's also tested for a magnet, and the other methods have spin only where it found one. Each layer is the lowest that was found with every copy whole and touching the slab, and with no atom of the slab over about 1.8 Å from its site. It has to repeat with the cell, so an order that doesn't fit is missed. Copies may not come within bonding distance, of about 1.25 single bonds, except by metal, Si or B atoms, or as bare P. Nothing here tests a layer against breaking up, or against a compound of the film.", "known_errors": ["Against 9 binding energies of H, O and small molecules on Ru, Rh and Ir, derived from measurements, the mean absolute error was 0.33 eV (29% of the mean size) in rev-vdW-DF2, 0.49 (43%) in r²SCAN+rVV10, 0.33 (29%) in optB88-vdW and 0.29 (25%) in RPBE. In rev-vdW-DF2, all of them were too strong. RPBE's error is mostly that of NH₃ and two alkanes, which it binds too weakly or not at all. In rev-vdW-DF2, 7 differences between them of over 0.2 eV (0.61 on average) were 25% off, and 100% had the right sign. So rev-vdW-DF2 missed our pass mark (0.2 eV and 25%, with differences under 50% off and 85% right in sign). Trends between faces are barely tested. No measured case had a halogen, a precursor or a large ligand, or was on Mo or a compound.", "Against the 7 densest layers seen in vacuum on Ru and Rh, the mean absolute error was 0.10 of a layer (17% of the mean size) in rev-vdW-DF2, 0.14 (23%) in r²SCAN+rVV10, 0.10 (17%) in optB88-vdW and 0.08 (14%) in RPBE. Ours end where one more molecule binds by under 30 kT, partly at assumed temperatures, and Cl's and Br's were 56% and 31% too dense in rev-vdW-DF2, though slow sticking may limit the measured ones. Against 2 measured falls of binding with coverage on Ru, the mean absolute error was 0.18 eV (41% of the mean size) in rev-vdW-DF2, 0.15 (34%) in r²SCAN+rVV10, 0.18 (40%) in optB88-vdW and 0.07 (16%) in RPBE. So rev-vdW-DF2 met our pass mark (20% in the layers, and 0.2 eV and 50% in the falls). No measured case was of a large ligand, or on Mo or a compound.", "For 42 random fragments and faces, a search twice as long from another seed differed by 0.010 eV a copy on average over 216 counts (4% of their mean change with coverage), and 0.24 at worst, where no atom of the slab had moved by over 0.8 Å. Where one had, it was 0.037 eV a copy on average over 69 counts (11% of their mean change with coverage), and 0.23 at worst.", "In 54 random cases with no spin in the narrower cells, VASP's r²SCAN+rVV10 gave the changes in a copy's mean energy with coverage within 0.011 eV of this program's on average (2.4% of their mean size), and 0.05 eV at worst."], "search": "At each count the learned potential PET-MAD began 64 to 112 relaxations, of ordered and random arrangements and of changes to the lowest. Another learned potential also ranked the lowest, with short anneals. DFT relaxed up to 7 of each count, and a lower one may exist.", "reaction": "SiH4(g) + HCl(g) → SiCl* + 2.5 H2(g)", "how_to_read": "A further copy's energy is the mean for those added since the row before. Structures have z from the clean slab's highest atom. Only the last listed copy vibrates, with everything else still, and it needn't be a typical one.", "clean_face_in_rev-vdW-DF2": {"sides_Å": [[10.24, 0.0], [-0.55, 10.22]], "repeats_of_its_smallest_cell": 4, "work_function_eV": 4.95}, "layers": [{"copies": 1, "per_nm²": 1.0, "in_rev-vdW-DF2": {"copies_by_their_bonds": {"Si to 4 Ni and 1 Si": 1}, "bonds_to_the_slab_Å": {"Si–Ni": "2.35 to 2.46", "Si–Si": "2.44"}, "mean_bader_charge_e": 0.1, "work_function_eV": 5.28, "largest_move_of_a_slab_atom_Å": 0.75, "the_last_copy's_wavenumbers_cm-1": "47 57 151 196 212 538", "structure_Å": "Si 11.23 7.80 1.06; Cl 11.69 8.29 3.03"}}, {"copies": 3, "per_nm²": 2.9, "mean_of_all_copies_eV": {"rev-vdW-DF2": -1.89, "r²SCAN+rVV10": -1.98, "optB88-vdW": -1.8, "RPBE": -1.4}, "in_rev-vdW-DF2": {"copies_by_their_bonds": {"Si to 2 Ni": 2, "Si to 3 Ni": 1}, "bonds_to_the_slab_Å": {"Si–Ni": "2.22 to 2.55"}, "to_the_nearest_other_copy_Å": "2.38 to 2.63", "contacts_of_bonding_length_between_copies": {"Si–Si": 3}, "mean_bader_charge_e": 0.22, "work_function_eV": 5.47, "largest_move_of_a_slab_atom_Å": 0.59, "the_last_copy_is_bonded": "Si to 2 Ni", "the_last_copy's_wavenumbers_cm-1": "57 71 183 209 315 542", "structure_Å": "Si 2.07 7.21 1.50; Cl 3.01 6.76 3.29; Si 9.85 6.34 1.19; Cl 8.94 5.38 2.79; Si 0.34 8.85 1.50; Cl -0.16 9.75 3.30"}}, {"copies": 4, "per_nm²": 3.8, "mean_of_all_copies_eV": {"rev-vdW-DF2": -1.89, "r²SCAN+rVV10": -2.0, "optB88-vdW": -1.8, "RPBE": -1.34}, "in_rev-vdW-DF2": {"copies_by_their_bonds": {"Si to 2 Ni": 2, "Si to 3 Ni": 1, "Si to 3 Ni and 1 Si": 1}, "bonds_to_the_slab_Å": {"Si–Ni": "2.19 to 2.51", "Si–Si": "2.80"}, "to_the_nearest_other_copy_Å": "2.39 to 3.47", "contacts_of_bonding_length_between_copies": {"Si–Si": 3}, "mean_bader_charge_e": 0.27, "work_function_eV": 5.46, "largest_move_of_a_slab_atom_Å": 0.61, "the_last_copy_is_bonded": "Si to 3 Ni and 1 Si", "the_last_copy's_wavenumbers_cm-1": "42 85 148 185 318 532"}}, {"copies": 6, "per_nm²": 5.7, "mean_of_all_copies_eV": {"rev-vdW-DF2": -1.93, "r²SCAN+rVV10": -2.05, "optB88-vdW": -1.82, "RPBE": -1.29}, "in_rev-vdW-DF2": {"copies_by_their_bonds": {"Si to 3 Ni and 1 Si": 3, "Si to 2 Ni": 2, "Si to 3 Ni": 1}, "bonds_to_the_slab_Å": {"Si–Ni": "2.18 to 2.55", "Si–Si": "2.79 to 2.85"}, "to_the_nearest_other_copy_Å": "2.40 to 3.65", "contacts_of_bonding_length_between_copies": {"Si–Si": 3}, "mean_bader_charge_e": 0.32, "work_function_eV": 5.45, "largest_move_of_a_slab_atom_Å": 0.61, "the_last_copy_is_bonded": "Si to 3 Ni and 1 Si", "the_last_copy's_wavenumbers_cm-1": "51 103 154 196 325 510", "structure_Å": "Si 7.47 2.08 1.54; Cl 8.21 1.62 3.42; Si 5.72 3.73 1.54; Cl 5.22 4.45 3.42; Si 4.99 1.22 1.17; Cl 4.09 0.26 2.75; Si 7.16 8.82 1.17; Cl 6.20 7.90 2.74; Si 2.23 3.80 1.17; Cl 1.37 2.78 2.75; Si 9.87 6.36 1.19; Cl 8.92 5.36 2.75"}}, {"copies": 8, "per_nm²": 7.6, "mean_of_all_copies_eV": {"rev-vdW-DF2": -1.95, "r²SCAN+rVV10": -2.07, "optB88-vdW": -1.86, "RPBE": -1.28}, "in_rev-vdW-DF2": {"copies_by_their_bonds": {"Si to 2 Ni": 4, "Si to 3 Ni": 2, "Si to 3 Ni and 1 Si": 2}, "bonds_to_the_slab_Å": {"Si–Ni": "2.19 to 2.44", "Si–Si": "2.92"}, "to_the_nearest_other_copy_Å": "2.39 to 3.53", "contacts_of_bonding_length_between_copies": {"Si–Si": 6}, "mean_bader_charge_e": 0.3, "work_function_eV": 5.48, "largest_move_of_a_slab_atom_Å": 0.62, "the_last_copy_is_bonded": "Si to 3 Ni and 1 Si", "the_last_copy's_wavenumbers_cm-1": "54 101 165 202 342 551"}}, {"copies": 9, "per_nm²": 8.6, "mean_of_all_copies_eV": {"r²SCAN+rVV10": -1.89, "optB88-vdW": -1.69, "RPBE": -1.09}, "in_rev-vdW-DF2": {"copies_by_their_bonds": {"Si to 2 Ni": 5, "Si to 3 Ni": 2, "Si to 3 Ni and 1 Si": 1, "Si to 4 Ni and 3 Si": 1}, "bonds_to_the_slab_Å": {"Si–Ni": "2.18 to 2.69", "Si–Si": "2.47 to 2.88"}, "to_the_nearest_other_copy_Å": "2.36 to 3.43", "contacts_of_bonding_length_between_copies": {"Cl–Si": 1, "Si–Si": 6}, "mean_bader_charge_e": 0.3, "work_function_eV": 5.38, "largest_move_of_a_slab_atom_Å": 0.64, "the_last_copy_is_bonded": "Si to 2 Ni", "the_last_copy's_wavenumbers_cm-1": "87 101 189 250 319 535"}}, {"copies": 10, "per_nm²": 9.6, "mean_of_all_copies_eV": {"rev-vdW-DF2": -1.66, "r²SCAN+rVV10": -1.73, "optB88-vdW": -1.55, "RPBE": -0.93}, "in_rev-vdW-DF2": {"copies_by_their_bonds": {"Si to 2 Ni": 4, "Si to 3 Ni and 1 Si": 4, "Si to 3 Ni and 3 Si": 2}, "bonds_to_the_slab_Å": {"Si–Ni": "2.23 to 2.83", "Si–Si": "2.61 to 2.90"}, "to_the_nearest_other_copy_Å": "2.25 to 2.63", "contacts_of_bonding_length_between_copies": {"Si–Si": 8, "Cl–Si": 2}, "mean_bader_charge_e": 0.23, "work_function_eV": 5.68, "largest_move_of_a_slab_atom_Å": 0.49, "the_last_copy_is_bonded": "Si to 2 Ni", "the_last_copy's_wavenumbers_cm-1": "128 134 151 306 324 460"}}, {"copies": 11, "per_nm²": 10.5, "mean_of_all_copies_eV": {"rev-vdW-DF2": -1.48, "r²SCAN+rVV10": -1.52, "optB88-vdW": -1.39, "RPBE": -0.72}, "in_rev-vdW-DF2": {"copies_by_their_bonds": {"Si to 2 Ni": 3, "Si to 1 Ni": 3, "Si to 3 Ni": 3, "Si to 4 Ni and 3 Si": 1, "Si to 3 Ni and 3 Si": 1}, "bonds_to_the_slab_Å": {"Si–Ni": "2.22 to 2.85", "Si–Si": "2.47 to 2.85"}, "to_the_nearest_other_copy_Å": "2.29 to 2.56", "contacts_of_bonding_length_between_copies": {"Si–Si": 9, "Cl–Si": 1}, "mean_bader_charge_e": 0.23, "work_function_eV": 5.75, "largest_move_of_a_slab_atom_Å": 0.68, "the_last_copy_is_bonded": "Si to 3 Ni", "the_last_copy's_wavenumbers_cm-1": "102 155 167 268 329 507", "structure_Å": "Si 9.38 10.02 1.63; Cl 9.49 10.10 3.72; Si 9.51 6.90 2.30; Cl 8.92 7.11 4.30; Si 2.37 3.57 1.11; Cl 1.41 2.23 2.38; Si 1.35 5.74 2.41; Cl 1.15 4.75 4.23; Si 7.02 9.10 1.11; Cl 6.18 8.25 2.76; Si 8.09 1.29 1.50; Cl 7.75 1.95 3.41; Si 4.69 4.48 1.67; Cl 5.39 4.00 3.55; Si 8.00 4.38 0.30; Cl 8.43 4.83 2.38; Si 3.50 6.49 2.19; Cl 4.02 6.90 4.21; Si 2.36 9.27 1.03; Cl 1.82 8.81 3.02; Si 3.99 11.01 1.35; Cl 4.10 11.06 3.42"}}, {"copies": 12, "per_nm²": 11.5, "mean_of_all_copies_eV": {"rev-vdW-DF2": -1.27, "r²SCAN+rVV10": -1.31, "optB88-vdW": -1.19, "RPBE": -0.5}, "in_rev-vdW-DF2": {"copies_by_their_bonds": {"Si to 1 Ni": 6, "Si to 2 Ni and 1 Si": 2, "Si to 3 Ni and 1 Si": 2, "Si to 4 Ni and 3 Si": 1, "Si to 3 Ni and 2 Si": 1}, "bonds_to_the_slab_Å": {"Si–Ni": "2.17 to 2.54", "Si–Si": "2.48 to 2.90"}, "to_the_nearest_other_copy_Å": "2.27 to 2.94", "contacts_of_bonding_length_between_copies": {"Si–Si": 10, "Cl–Si": 2}, "mean_bader_charge_e": 0.24, "work_function_eV": 5.41, "largest_move_of_a_slab_atom_Å": 0.56, "the_last_copy_is_bonded": "Si to 3 Ni and 2 Si", "the_last_copy's_wavenumbers_cm-1": "130 139 219 296 351 563"}}, {"copies": 13, "per_nm²": 12.4, "mean_of_all_copies_eV": {"rev-vdW-DF2": -1.06, "r²SCAN+rVV10": -1.07, "optB88-vdW": -0.95, "RPBE": -0.26}, "in_rev-vdW-DF2": {"copies_by_their_bonds": {"Si to 1 Ni": 4, "Si to 3 Ni and 3 Si": 2, "Si to 2 Ni": 2, "Si to 3 Ni and 1 Si": 2, "Si to 3 Ni and 2 Si": 1, "Si to 4 Ni and 1 Si": 1, "Si to 1 Ni and 1 Si": 1}, "bonds_to_the_slab_Å": {"Si–Ni": "2.20 to 2.71", "Si–Si": "2.46 to 2.91"}, "to_the_nearest_other_copy_Å": "2.17 to 2.98", "contacts_of_bonding_length_between_copies": {"Si–Si": 12, "Cl–Si": 5}, "mean_bader_charge_e": 0.22, "work_function_eV": 5.53, "largest_move_of_a_slab_atom_Å": 1.35, "the_last_copy_is_bonded": "Si to 3 Ni and 3 Si", "the_last_copy's_wavenumbers_cm-1": "142 156 204 288 302 359"}}], "denser_layers": "The search stopped once further copies bound over 3.5 eV more weakly than a lone one on PET-MAD. The last rows may lie past any real saturation.", "unevenness": "In rev-vdW-DF2 these counts lie above patches of a thinner and a denser layer: 3 (0.18 eV a cell), 4 (0.23 eV a cell). Either the copies gather into islands, or the denser layer rebuilds the face, or the cell or the search missed a lower arrangement.", "lower_structures": ["In rev-vdW-DF2, with 12 in the cell, a start in which a copy broke up ended 0.31 eV a cell lower, so that layer is at best metastable.", "In rev-vdW-DF2, with 13 in the cell, a start in which a copy broke up ended 4.13 eV a cell lower, so that layer is at best metastable."], "doubts": ["Some of these results are doubtful; see the notes after them."], "notes_on_the_results": {"doubts": ["With 13 in the cell, atoms of the slab move by up to 1.4 Å, which the listed structures don't show. So those energies include a lifting of atoms or a rebuilding of the face, which wasn't searched for itself. They can lie several eV a cell above the lowest, so no further copy's energy is listed between such a row and the next."]}, "run_times": ["a search for a fragment's layers with the learned potential PET-MAD (100 atoms): 3,895 s on 16 vCPUs (AMD EPYC).", "anneals by molecular dynamics, and relaxations with a learned potential, and not DFT, 10 runs (74 to 98 atoms): 71 to 187 s each on one shared H100.", "relaxations with a learned potential, and not DFT, 10 runs (74 to 98 atoms): 1 to 2 s each on one shared H100.", "rev-vdW-DF2 relaxation of a slab in our DFT code, 45 runs (72 to 98 atoms): 23 to 679 s each on 16 vCPUs (AMD EPYC, Intel Xeon).", "rev-vdW-DF2 single point on a slab in our DFT code, with a search for lower electronic states, 12 runs (72 to 98 atoms): 17 to 477 s each on 16 vCPUs (AMD EPYC, Intel Xeon).", "r²SCAN+rVV10 single point on a slab in our DFT code, with a search for lower electronic states, 11 runs (72 to 98 atoms): 100 to 300 s each on 16 vCPUs (AMD EPYC).", "optB88-vdW single point on a slab in our DFT code, with a search for lower electronic states, 11 runs (72 to 98 atoms): 37 to 110 s each on 16 vCPUs (AMD EPYC).", "RPBE single point on a slab in our DFT code, with a search for lower electronic states, 11 runs (72 to 98 atoms): 30 to 62 s each on 16 vCPUs (AMD EPYC).", "rev-vdW-DF2 force constants of an adsorbate by finite differences in our DFT code, 10 runs (74 to 98 atoms): 214 to 269 s each on 16 vCPUs (AMD EPYC, Intel Xeon)."]}